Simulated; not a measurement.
{"formula": "ZrCuSn", "space_group": "Pnma", "property": "vacancy", "of": {"defect": "Zr vacancy", "charge": 0}, "method": {"name": "r²SCAN supercell, relaxed in a fixed cell", "program": "dft", "known_error": "In 25 pure metals the vacancy's energy was 0.3 eV from the measured one on average and up to 1.1 eV off; no alloy or metallic compound was checked, and of magnetic compounds only two oxides, whose O vacancies were 0.3 and 0.9 eV too high."}, "notes": ["It is in a supercell of 48 atoms that repeats every 10.2 Å.", "In the compound the chemical potential of Zr is at most its element's, and wherever it is lower, the vacancy costs less by as much.", "The values leave out spin–orbit coupling."], "caution": "The crystal's structure or ground state is in some doubt; see the notes after the results.", "structure": {"cell": {"a": 6.693, "b": 4.332, "c": 7.711}, "sites": [["Zr", "4c", 0.0006, 0.25, 0.2129], ["Cu", "4c", 0.3065, 0.25, 0.9129], ["Sn", "4c", 0.2191, 0.25, 0.5871]], "relaxed_in": "r²SCAN", "starting_structure": "a calculated one from the Materials Project"}, "values": {"formation_energy_with_its_atom_put_in_its_element_eV": 2.27, "the_same_with_no_atom_moved_eV": 2.5, "element_as": "ω-Zr (space group P6/mmm, lower in r²SCAN than its usual form)", "change_of_net_moment_muB": 0.0}, "ground_state": {"method": "r²SCAN", "program": "dft", "energy_above_hull_meV_per_atom": 0, "magnetic_order": "none"}, "notes_on_the_results": {"notes": ["Relaxing moves the nearest atoms: 6 Cu by 0.04 Å outwards on average; 6 Sn by 0.04 to 0.16 Å inwards; 2 Zr by 0.01 Å inwards on average.", "A learned potential (PET-OMat) gave DFT its first guess, and found no other low minimum by pushing the atoms around this vacancy.", "The remaining notes are on the crystal's structure and ground state.", "Learned potentials relaxed some other structures of this formula and put them higher, and DFT didn't calculate them, so one may still be lower."]}, "run_times": {"this_property": ["The learned potential PET-OMat, relaxations of a supercell with a vacancy (47 atoms, 1 defect position): 23 s on 16 vCPUs (AMD EPYC).", "r²SCAN relaxation in a fixed cell, 2 runs (16 k-points, 4 steps): 53 s (48 atoms) and 62 s (47 atoms) on 16 vCPUs (Intel Xeon).", "r²SCAN single point, 5 runs: from 29 s (12 atoms, 768 k-points) to 5.5 min (47 atoms, 192 k-points) on 16 vCPUs (Intel Xeon), summing to 9.4 min.", "r²SCAN single point (12 atoms, 64 k-points): 17 s on 4 vCPUs (Intel Xeon).", "Together these used 3.1 vCPU-hours.", "Its runs, timed or not, include those on the perfect crystal, but not any shared ones behind its element's energy."]}}